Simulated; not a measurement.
{"formula": "Nb3Se3S", "space_group": "P6_3/m", "property": "relaxed structure and formation energy", "method": {"name": "r²SCAN", "program": "dft", "known_error": "On compounds other than oxides and halides in our tests, it missed measured formation enthalpies by 0.06 eV per atom and volumes by 1.6% on average. Its competing phases and elements may have used any of our builds. Put on one zero, their energies agreed within 0.13 meV per atom in nine of ten, but about one magnetic run in fifty ended in another state."}, "notes": ["A learned potential took the relaxation's first steps, and DFT finished it. No distortion of lower symmetry was looked for, except any that an order of spins or orbitals brings, so the crystal may be unstable against one.", "The hull is built from a list of measured and predicted phases of these elements, in the same method. Most of those were relaxed by a learned potential and then loosely by DFT, which in a few left the potential's cell as it was.", "In our tests the cohesive energies of 22 transition metals missed by 0.4 eV per atom on average, and a compound carries its elements' errors in proportion.", "The states at the Fermi level are averaged over about 0.1 eV.", "The formation energy is relative to bcc Nb, trigonal Se and orthorhombic S₈.", "Our list of phases has no other structure of this formula, so none was compared."], "values": {"formation_energy_eV_per_atom": -1.109, "energy_above_hull_meV_per_atom": 0, "cohesive_energy_eV_per_atom": 5.37, "band_gap_eV": 0.0, "states_at_fermi_level_per_eV_per_atom": 0.45, "unenhanced_sommerfeld_coefficient_mJ_per_K2_per_mol_of_atoms": 1.05, "density_g_per_cm3": 6.21, "volume_Å3_per_atom": 20.93, "magnetic_order": "none", "dimensions_of_bonding": 3, "is_polar": false, "nearest_neighbours_Å": {"Nb–Se": 2.58, "Nb–S": 2.63}, "neighbours": {"Nb": "4 Se (2 at 2.58, 1 at 2.60 and 1 at 2.78 Å), 2 S at 2.63 Å and 6 Nb (2 at 2.90, 2 at 3.42 and 2 at 3.46 Å) [NbSe₄S₂ octahedron, angles 81 to 112°]", "Se": "4 Nb (2 at 2.58, 1 at 2.60 and 1 at 2.78 Å)", "S": "6 Nb at 2.63 Å"}, "lowest_mixture_of_other_formulas": [{"formula": "Nb3Se4", "space_group": "P6_3/m", "share_of_atoms": 0.75, "formation_energy_eV_per_atom": -1.028, "structure_is_from": "the Materials Project"}, {"formula": "Nb3S4", "space_group": "P6_3/m", "share_of_atoms": 0.25, "formation_energy_eV_per_atom": -1.303, "structure_is_from": "the Materials Project"}], "energy_above_that_mixture_meV_per_atom": -12}, "structure": {"cell": {"a": 9.945, "c": 3.422}, "sites": [["Nb", "6h", 0.4925, 0.1138, 0.25], ["Se", "6h", 0.3362, 0.2805, 0.25], ["S", "2c", "1/3", "2/3", 0.25]], "relaxed_in": "r²SCAN", "before_relaxation": {"source": "a calculated one, made by putting other elements into a structure from the Materials Project or the Crystallography Open Database and relaxing it with the learned potential PET-OMat", "space_group": "P6_3/m", "cell": {"a": 9.989, "c": 3.428}, "sites": [["Nb", "6h", 0.4938, 0.1166, 0.25], ["Se", "6h", 0.3351, 0.2809, 0.25], ["S", "2c", "1/3", "2/3", 0.25]]}}, "notes_on_the_results": {"notes": ["Through its 4 Se and 2 S, Nb shares faces with 2 Nb, edges with 4 Nb, and corners with 8 Nb (Nb–Se/S–Nb 125 to 135°).", "The relaxed crystal is itself among the listed phases, one built by analogy with a form of Nb₃AsTe₃.", "No lower state came from starting with parallel spins."]}, "run_times": {"relaxation_and_ground_state": ["The learned potential PET-MAD, first guess at the structure, which DFT may not use (14 atoms): 12 s on 4 vCPUs (AMD EPYC).", "r²SCAN single point, 2 runs (14 atoms): 11 s (160 k-points, light settings) and 18 s (63 k-points, spin-polarised) on 4 vCPUs (AMD EPYC).", "r²SCAN single point, 3 runs (14 atoms): from 8 s (375 k-points) to 9 s (160 k-points, spin-polarised, light settings) on 16 vCPUs (AMD EPYC), summing to 25 s.", "r²SCAN relaxation (14 atoms, 176 k-points, 7 steps): 11 s on 16 vCPUs (AMD EPYC).", "r²SCAN single point with band energies (14 atoms, 192 k-points, bands at 122 k-points): 16 s on 16 vCPUs (AMD EPYC).", "Together these used 17 vCPU-minutes."]}}